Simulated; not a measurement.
{"formula": "Ca2CuNSe", "space_group": "P4/mmm", "property": "electric field gradients and quadrupole couplings", "method": {"name": "r²SCAN", "program": "dft", "known_error": "In our tests on 74 crystals, 83 quadrupole couplings of various elements lay typically 10% from the measured ones, and within 25% four times in five, though small ones can be far off."}, "notes": ["The gradients are for atoms at rest. Vzz is the tensor's principal value of largest size. A coupling is the size of eQVzz/h, for the isotope's tabulated quadrupole moment Q (Stone, IAEA, INDC(NDS)-0833, 2021).", "The remaining notes are on the crystal's structure and ground state.", "r²SCAN puts Cu's and Ag's filled d levels too high, so such a compound's gap is typically 0.6 to 1.1 eV too narrow, and can close."], "values": {"sites": {"Ca": {"Vzz_1e21_V_per_m2": -7.41, "asymmetry": 0.12, "isotope": "43Ca", "quadrupole_coupling_size_MHz": 7.31, "highest_NQR_line_MHz": 1.56}, "Cu": {"Vzz_1e21_V_per_m2": -11.0, "asymmetry": 0.0, "Vzz_axis": "along c (towards a neighbouring N)", "isotope": "63Cu", "quadrupole_coupling_size_MHz": 58.7, "highest_NQR_line_MHz": 29.4}, "N": {"Vzz_1e21_V_per_m2": 4.12, "asymmetry": 0.0, "isotope": "14N", "quadrupole_coupling_size_MHz": 2.04, "highest_NQR_line_MHz": 1.53}, "Se": {"Vzz_1e21_V_per_m2": -5.85, "asymmetry": 0.0}}}, "structure": {"cell": {"a": 4.934, "c": 3.751}, "sites": [["Ca", "2e", 0, 0.5, 0.5], ["Cu", "1a", 0, 0, 0], ["N", "1b", 0, 0, 0.5], ["Se", "1c", 0.5, 0.5, 0]], "relaxed_in": "r²SCAN", "starting_structure": "a calculated one from the Alexandria database"}, "ground_state": {"method": "r²SCAN", "program": "dft", "energy_above_hull_meV_per_atom": 83, "magnetic_order": "none"}, "notes_on_the_results": {"notes": ["By Löwdin's projections, Cu's d orbitals hold 9.63 electrons, and dxy + dx²−y² − (dxz + dyz)/2 − dz² is +0.25, with z along the axis of Vzz. These counts move charge from anions to cations, so they compare only between sites with like neighbours, and to about 0.03 electron. A positive imbalance makes Vzz more positive, but uneven p orbitals, which aren't counted, often outweigh it."]}, "run_times": {"this_property": ["r²SCAN single point with electric field gradients (5 atoms, 432 k-points): 9 s on 4 vCPUs (AMD EPYC).", "r²SCAN single point (5 atoms, 432 k-points): 9 s on 4 vCPUs (AMD EPYC).", "Together these used 72 vCPU-seconds."]}}